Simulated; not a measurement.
{"formula": "Cu2ZrTeSe2", "space_group": "C2/m", "property": "band gap under pressure", "method": {"name": "r²SCAN, from cells of slightly less and more volume with the shape and atoms relaxed, at 0 K", "program": "dft", "known_error": "In our tests of r²SCAN on nine mostly stiff crystals without moments, the gap's dE/d ln V was on average 1.0 eV from the measured one and its dE/dP 7 meV per GPa, though a soft crystal's error per GPa can be many times that."}, "notes": ["The slopes leave out spin–orbit coupling, which can change them.", "The remaining notes are on the crystal's structure and ground state.", "r²SCAN puts Cu's and Ag's filled d levels too high, so such a compound's gap is typically 0.6 to 1.1 eV too narrow, and can close."], "structure": {"cell": {"a": 19.928, "b": 3.979, "c": 7.238, "beta": 100.6}, "sites": [["Cu", "4i", 0.0475, 0, 0.1553], ["Cu", "4i", 0.2877, 0, 0.5779], ["Zr", "4i", 0.3598, 0, 0.9583], ["Te", "4i", 0.2505, 0, 0.2188], ["Se", "4i", 0.077, 0, 0.8388], ["Se", "4i", 0.4124, 0, 0.662]], "relaxed_in": "r²SCAN", "starting_structure": "a calculated one from the Open Quantum Materials Database"}, "values": {"gap_slope_with_pressure_meV_per_GPa": -61.5, "gap_slope_with_log_volume_eV": 2.37, "least_direct_gap_slope_with_log_volume_eV": 1.55, "hydrostatic_bulk_modulus_GPa": 38.5}, "ground_state": {"method": "r²SCAN", "program": "dft", "energy_above_hull_meV_per_atom": 24, "band_gap_eV": 0.24, "band_gap_with_spin_orbit_eV": 0.2, "magnetic_order": "none"}, "notes_on_the_results": {"notes": ["With 1% less and more volume (steps of 0.01 in ln V), and the shape and atoms relaxed, the pressure changes by +0.39 and −0.38 GPa, which is a bulk modulus of 38.5 GPa. Each 1% of volume changes a by 0.30%, b by 0.18% and c by 0.60%, and the angles too.", "The r²SCAN gap changes by −24 meV when squeezed and by +24 meV when stretched, so dE/d ln V is 2.37 eV and dE/dP is −61.5 meV per GPa.", "The least direct gap changes by −16 meV when squeezed and by +15 meV when stretched, so its dE/d ln V is 1.55 eV and its dE/dP is −40.3 meV per GPa."]}, "run_times": {"this_property": ["r²SCAN relaxation in a fixed cell, 7 runs (12 atoms, 150 k-points): from 15 s (1 step) to 39 s (6 steps) on 16 vCPUs (AMD EPYC), summing to 3.0 min.", "r²SCAN single point with band energies, 3 runs (12 atoms, 96 k-points): from 19 s (bands at 131 k-points) to 19 s (bands at 139 k-points) on 16 vCPUs (AMD EPYC), summing to 57 s.", "Together these used 63 vCPU-minutes."]}}